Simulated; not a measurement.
{"formula": "Au", "space_group": "Fm-3m", "property": "surface energy and work function", "of": {"face": "(1 1 0)", "termination": "half a plane of Au, with Au at 1.46 Å beneath it as cut"}, "method": {"name": "r²SCAN on a slab", "program": "dft", "known_error": "In our r²SCAN tests, work functions were 0.2 eV too low on average and up to 0.7 (37 faces of 16 crystals), and five elements' mean surface energies within 21% of measurement; compounds' are untested."}, "notes": ["The surface stress is rough: in our test on one face of a metal, it went from 0.8 to 1.9 N/m with the mesh and the thickness.", "The cut leaves half of one plane on each side, and a face that ends in a whole plane can have very different values. The measurements needn't be of this ending.", "The cut breaks 49.9 Au–Au (2.92 Å) bonds per nm², for the two new faces together.", "The slab is bare and stoichiometric. A learned potential (PET-OMat) chose its cut and starting positions, from which r²SCAN relaxed it. A reconstruction may have been missed, and no other thickness was tried.", "The values leave out spin–orbit coupling."], "values": {"surface_energy_J_per_m2": 1.0, "work_function_eV": 5.01, "tensile_surface_stress_averaged_over_directions_N_per_m": 1.7, "outer_atoms_move_out_from_slab_middle_A": {"Au": -0.29}}, "measured": ["The measured work function is 5.13 eV, by ultraviolet photoemission, on a sputter-cleaned sample (Greczynski, arXiv:2405.10919, 2024).", "The measured work function is 5.22 eV, on the (100) face, by photoemission, on a single crystal (quoted by Patra et al., arXiv:1702.08515, 2017).", "The measured work function is 5.16 ± 0.22 eV, on the (110) face (quoted by Patra et al., arXiv:1702.08515, 2017).", "The measured work function is 5.3 ± 0.1 eV, on the (111) face, by ultraviolet photoemission, on a single crystal (Stummo et al., Langmuir, 2023).", "A measured value depends on the face, and on how clean and flat the surface was.", "Measured on Au (Fm-3m): mean surface energy 1.41 J/m² (at melting point, in vacuum, zero creep).", "Measured on Au (fcc, Fm-3m): mean surface energy 1.4 J/m² (solid surface tension).", "Measured: work function 5.2 eV (fcc, single crystal, (110) face).", "Measured: work function 5.28 eV (fcc, (110) 1x2 reconstructed, (110) face, UPS secondary electron cut-off)."], "structure": {"cell": {"a": 4.124}, "sites": [["Au", "4a", 0, 0, 0]], "relaxed_in": "r²SCAN", "starting_structure": "a measured one from the Crystallography Open Database", "slab": {"atoms": 22, "thickness_A": 16.0, "surface_cell": {"a": 2.92, "b": 8.25, "gamma": 90.0}}}, "ground_state": {"method": "r²SCAN", "program": "dft", "energy_above_hull_meV_per_atom": 0, "magnetic_order": "none"}, "notes_on_the_results": {"notes": ["Another cut of this face gives 1.09 J/m²."]}, "run_times": {"this_property": ["The learned potential PET-OMat, screening and relaxations of candidate slabs, 3 runs (at most 112 atoms): from 20 s (1 face) to 31 s (7 faces) on 16 vCPUs, summing to 76 s.", "r²SCAN relaxation in a fixed cell, 2 runs (169 k-points, cell with vacuum): 26 s (7 atoms, 5 steps) and 31 s (8 atoms, 3 steps) on 4 vCPUs (AMD EPYC).", "r²SCAN relaxation in a fixed cell, 2 runs (cell with vacuum, 4 steps): 26 s (11 atoms, 117 k-points) and 66 s (22 atoms, 65 k-points) on 16 vCPUs (AMD EPYC).", "r²SCAN single point, 6 runs: from 14 s (1 atom, 11,552 k-points) to 86 s (11 atoms, 266 k-points, cell with vacuum) on 4 vCPUs, summing to 3.5 min.", "r²SCAN single point, 2 runs: 17 s (2 atoms, 5,985 k-points) and 37 s (22 atoms, 133 k-points, cell with vacuum) on 16 vCPUs (AMD EPYC).", "Together these used 77 vCPU-minutes.", "These runs were for 4 cuts of its faces together."]}}